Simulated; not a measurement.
{"formula": "KIrPtGe2", "space_group": "I-4m2", "property": "Mössbauer parameters", "of": {"nucleus": "193Ir"}, "method": {"name": "r²SCAN", "program": "dft", "known_error": "These runs use's own PAW data, which differ from the ground state's."}, "notes": ["Spin–orbit coupling is left out, which can move the gradients at and beside Ir and Pt. In our tests it moved some heavy elements' by next to nothing, and Bi's in Bi₂Se₃ by over half."], "structure": {"cell": {"a": 4.034, "c": 13.722}, "sites": [["K", "2a", 0, 0, 0], ["Ir", "2c", 0, 0.5, 0.25], ["Pt", "2d", 0, 0.5, 0.75], ["Ge", "4e", 0, 0, 0.3537]], "relaxed_in": "r²SCAN", "starting_structure": "a calculated one from the Alexandria database"}, "values": {"sites": {"Ir": {"isomer_shift_mm_per_s": -0.4, "quadrupole_splitting_mm_per_s": 1.97, "Vzz_1e21_V_per_m2": 12.8, "asymmetry": 0, "Vzz_axis": "along c"}}}, "ground_state": {"method": "r²SCAN", "program": "dft", "energy_above_hull_meV_per_atom": 0, "magnetic_order": "none"}, "notes_on_the_results": {"notes": ["The parameters are for atoms at rest. Velocities are for the γ ray of 73 keV. The splitting has the sign of eQVzz, for the ground level's tabulated quadrupole moment Q of +751 mb (Stone, IAEA, INDC(NDS)-0833, 2021).", "By Löwdin's projections in the DFT code, Ir's d orbitals hold 8.11 electrons, and dxy + dx²−y² − (dxz + dyz)/2 − dz² is −0.21, with z along the axis of Vzz. These counts move charge from anions to cations, so they compare only between sites with like neighbours, and to about 0.03 electron. A positive imbalance makes Vzz more positive, but uneven p orbitals, which aren't counted, often outweigh it.", "The isomer shift is against Ir metal, from the density at the nucleus by a straight line that is fitted to the measured shifts of 7 sites. So few sites make the known error itself unsure, and five of them are complex ions, which we calculated in salts of our own choice."]}, "run_times": {"this_property": ["r²SCAN single point with electric field gradients (5 atoms, 3,888 k-points): 56 s on 4 vCPUs (Intel Xeon).", "r²SCAN single point with electric field gradients on a coarser k-mesh as a check (5 atoms, 1,728 k-points): 20 s on 4 vCPUs (Intel Xeon).", "r²SCAN single point (5 atoms, 800 k-points): 31 s on 4 vCPUs (Intel Xeon).", "Together these used 7.1 vCPU-minutes."]}}